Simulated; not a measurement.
{"formula": "Ra2YbAg5S6", "space_group": "C2/m", "property": "band gap", "method": {"name": "HSE06, without phonons or spin–orbit coupling", "program": "dft", "known_error": "We have no test on such magnets, and in our tests on 44 magnetic insulators of 3d metals HSE06 missed the measured gap by 0.7 eV on average."}, "notes": ["The least direct gap is taken within one spin.", "HSE06 with spin–orbit coupling isn't set up here for magnets.", "Spin–orbit coupling, which is left out, splits a partly filled f shell, and may change this gap markedly.", "Coordinates of k are in the reciprocal axes of the conventional cell.", "The remaining notes are on the crystal's structure and ground state.", "Nearly all the compounds of Ra from which the hull is built are copies of like elements' compounds, so a missing competing phase is likelier than usual.", "r²SCAN binds trivalent Yb too weakly, by about 0.6 eV for each Yb atom beyond its usual error, and divalent YbCl₂ by 0.4, in our tests against measurement. It also puts Yb's filled 4f levels too high, which narrows the gap of a compound of divalent Yb or closes it.", "r²SCAN can give a metal moments that are too large, or that the real one lacks, and can choose the wrong order."], "caution": "The crystal's structure or ground state is in some doubt; see the notes after the results.", "structure": {"cell": {"a": 14.174, "b": 4.225, "c": 11.184, "beta": 94.05}, "sites": [["Ag", "2a", 0, 0, 0], ["Ag", "4i", 0.022, 0, 0.2523], ["Ag", "4i", 0.36, 0, 0.0429], ["Ra", "4i", 0.252, 0, 0.7042], ["Yb", "2d", 0, 0.5, 0.5], ["S", "4i", 0.123, 0, 0.4526], ["S", "4i", 0.1582, 0, 0.0925], ["S", "4i", 0.42, 0, 0.2638]], "relaxed_in": "r²SCAN", "starting_structure": "a guess, made by putting other elements into another crystal's structure, with its cell estimated from like compounds, by learned potentials and a fit to DFT's volumes"}, "values": {"band_gap_eV": 0.74, "gap_type": "indirect", "valence_top_at": "Γ", "conduction_bottom_at": "zone-boundary point k = (0.5, 0.5, −0.5)", "least_direct_gap_eV": 0.86, "least_direct_gap_at": "Γ", "band_gap_with_spin_orbit_eV": null, "sizes_of_the_largest_moments_within_atomic_spheres_μB": {"Yb": 0.95}}, "ground_state": {"method": "r²SCAN", "program": "dft", "energy_above_hull_meV_per_atom": 0, "band_gap_eV": 0.0, "band_gap_with_spin_orbit_eV": 0.0, "magnetic_order": "ferromagnetic", "kind_of_order_is_decided_in_this_method": false}, "notes_on_the_results": {"notes": ["Both edges belong to the minority spin.", "The structure was relaxed as a metal's, since r²SCAN leaves it no gap.", "The remaining notes are on the crystal's structure and ground state.", "The magnetic order is undecided, since an order that lay near or below parallel spins in rougher runs has no final run on this structure.", "Relaxing the crystal in its magnetic order failed or led to another order, so its structure is not its own minimum.", "The ground state's Fermi level lies about 0.2 eV below a gap of about 1.7 eV, with 1 hole between them for every 14 atoms.", "With an open 4f shell on Yb, the crystal may really have a gap: in our tests r²SCAN left none in NaYbS₂, to which HSE06 gave 2.2 eV."]}, "run_times": {"this_property": ["HSE06 single point with band energies, 2 runs (14 atoms, 15 k-points, spin-polarised): 8.0 min (bands at 10 k-points) and 8.9 min (bands at 5 k-points) on 32 vCPUs.", "PBEsol+U single point (14 atoms, 10 k-points, spin-polarised): 71 s on 4 vCPUs (Intel Xeon).", "HSE06 single point (14 atoms, 15 k-points, spin-polarised): 9.1 min on 16 vCPUs (Intel Xeon).", "Together these used 12 vCPU-hours."]}}